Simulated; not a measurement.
{"formula": "LaSb3S6", "space_group": "P2_1/m", "property": "spin–orbit splittings at the band edges", "method": {"name": "r²SCAN with spin–orbit coupling", "program": "dft", "known_error": "In our tests on 11 semiconductors with no atom heavier than tellurium, r²SCAN's split-off energies were typically 5% under the measured ones (in Carrier and Wei, arXiv:cond-mat/0403409), while its gaps are usually too narrow, and its spin splittings have had only one test against measurement (Sakano et al., arXiv:1205.3005)."}, "notes": ["The bands, and so the gap, were made self-consistent with spin–orbit coupling, with no atom moved.", "The crystal has an inversion, which with time reversal keeps every level twofold, so no band's spins are split.", "Coordinates of k are in the reciprocal axes of the conventional cell.", "The remaining notes are on the crystal's structure and ground state.", "Without spin–orbit coupling, a narrow gap in r²SCAN+rVV10 of a compound of Sb, Te, Hg or Tl can be too wide as well as too narrow."], "structure": {"cell": {"a": 11.449, "b": 3.902, "c": 11.624, "beta": 100.1}, "sites": [["La", "2e", 0.1858, 0.25, 0.0255], ["Sb", "2e", 0.336, 0.25, 0.4172], ["Sb", "2e", 0.5838, 0.25, 0.1634], ["Sb", "2e", 0.9718, 0.25, 0.6979], ["S", "2e", 0.122, 0.25, 0.4484], ["S", "2e", 0.272, 0.25, 0.7894], ["S", "2e", 0.62, 0.25, 0.4417], ["S", "2e", 0.6176, 0.25, 0.96], ["S", "2e", 0.7873, 0.25, 0.7774], ["S", "2e", 0.9604, 0.25, 0.121]], "relaxed_in": "r²SCAN+rVV10", "starting_structure": "a calculated one from the Open Quantum Materials Database"}, "values": {"r²SCAN_gap_without_the_coupling_eV": 1.15, "r²SCAN_gap_with_the_coupling_eV": 1.12, "valence_top_at": "near k = (0.21, 0, 0.29)", "conduction_bottom_at": "zone-boundary point k = (0.5, 0, 0)", "valence_spin_splitting_meV": 0, "valence_spin_splitting_coefficient_α_eV_Å": 0, "conduction_spin_splitting_meV": 0, "conduction_spin_splitting_coefficient_α_eV_Å": 0}, "ground_state": {"method": "r²SCAN+rVV10", "program": "dft", "energy_above_hull_meV_per_atom": 4, "magnetic_order": "none"}, "notes_on_the_results": {"notes": ["Without the coupling, neither edge is a threefold level that lies clear of the other bands, so no split-off energy is given."]}, "run_times": {"this_property": ["r²SCAN single point, 2 runs (20 atoms): 15 s (20 k-points) and 54 s (90 k-points) on 4 vCPUs (Intel Xeon).", "r²SCAN single point with band energies (20 atoms, 20 k-points, bands at 73 k-points): 12 s on 16 vCPUs (AMD EPYC).", "r²SCAN single point with band energies, 2 runs (20 atoms, 20 k-points): 20 s (bands at 11 k-points) and 70 s (bands at 49 k-points) on 4 vCPUs (Intel Xeon).", "r²SCAN+SOC single point with band energies (20 atoms, 20 k-points, with a search for the band edges over many further k-points): 32 s on 16 vCPUs (AMD EPYC).", "Together these used 22 vCPU-minutes."]}}